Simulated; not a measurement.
{"film": "amorphous In–Zn oxide (In:Zn = 1:3)", "defect": "one N in place of an O", "series": "N atoms in place of O in amorphous In–Zn oxide (In:Zn = 1:3), from site to site", "method": "Plane-wave PAW DFT in our DFT code, at the one k-point (¼, ¼, ¼) and at the film's own fixed lattice. r²SCAN found the structures, with the middle of a smooth cutoff at 330 eV in the searches and then at 540 eV. HSE06, DD-PBE0 and HISS are single points at those structures, at 510 eV. DD-PBE0 has 1/ε∞ = 0.252 of exact exchange, by the film's calculated ε∞, and HISS is a double range-separated hybrid. An even number of electrons was relaxed without spin, and then tested for a lower magnetic state in r²SCAN, but not in the hybrids. \"HSE06, relaxed\" is no single point, but has each structure converged again in HSE06. At each charge DFT relaxed starting structures about the site. Where a first round of those gave a form of the wanted sort, with an even number of electrons, a learned potential proposed more. The lowest form of that sort was taken, which needn't be the lowest in the cell. Where hops were searched, it then settled, step by step, into any lower minimum that it reaches with its charge kept, either over less than 0.2 eV or, if that minimum is no hop away, by a way no higher than its lowest hop. The film wasn't annealed about it. At −1 it's the ion N³⁻ at the chosen O's site, or within 2.5 Å of it. At 0 that N has one hole, and at +1 it's bonded to a neighbouring O, wherever the two then lie. A lone N with two holes, or one that is bonded to several O, wasn't searched. A single hole counts as trapped if two atoms have at least 0.45 of its spin in r²SCAN, by Hirshfeld's moments. r²SCAN tends to spread a hole, and to distort the film too little about it. It may find none where a hybrid would, and the hybrids' single points may bind one too weakly. That, or a missed form, would make the correlation energy U too low. A formation energy has the Fermi level at the same method's conduction edge, counts N from ½N₂ and O from ½O₂ at rest, and has Kumagai and Oba's correction for a charge's images. A level (q/q′) is the Fermi level at which those charges' lowest forms tie. Unless they say otherwise, levels are counted from the same method's conduction edge in the perfect cell, with its atoms at rest, so a positive one is in the band. The valence edge is that cell's highest filled level, and a level under it means that the holes would rather be in the band. Two charges' forms may lie at different places, and what is calculated from both then includes the energy of that move. The edges are from a 2×2×2 mesh through Γ. Electrons that spread over more than a quarter of the atoms are the band's, and give no value. Atoms' charges and spins, lengths and harmonic wavenumbers are r²SCAN's, the last with all but the defect's own atoms held. A free energy adds the ideal gases, those atoms' modes and an O₂'s spin states, less the chosen O's three modes for each O of the film that those atoms include or replace, and no other change in the film's vibrations or edges. To see whether the glass itself had relaxed, each of r²SCAN's forms was undone and relaxed, which can miss a gain. A form one hop away wasn't, and may include one. It's the end of a hop that was recorded, and others may end lower. In, Ga and Zn count as bonded to O, F or N within 2.65, 2.35 and 2.5 Å, and to Cl within 0.35 more. Two anions are bonded within 2.1 Å, or 2.3 with Cl. A metal's count of O leaves out an added O₂. Its bond to O is broken or made if it passes that length by 0.15 Å on both sides. Coordinates are in Å from the middle of the defect's anions, or from the O that has most of a lone hole, as are a form's distances to the chosen site and to other forms. The film's change leaves out any atom that is added or taken out, with its bonds.", "film's_making": "The film is modelled by 7 cubic, periodic and stoichiometric cells of 153 atoms, with no surface and no hydrogen of their own. A learned potential cooled each from a melt, at 30 K/ps from 1,900 to 700 K, at no pressure. Most compositions were cooled more slowly, but those like this one then tend to crystallise. 3 more of this film's cells were dropped for beginning to crystallise. r²SCAN relaxed the cells to zero pressure, though a cube keeps a shear stress of about 1 GPa, and aged them: it put a vacancy (neutral, and +2) or a proton at each O, or a hydride beside each metal atom, relaxed, undid that and relaxed again, and kept any form that was over 0.04 eV lower with no O–O or metal–metal bond. A wider search can still find lower ones. A sputtered or ALD film isn't made so, and its structure may differ.", "known_errors": "At 30 sites of ten such defects in three compositions, r²SCAN's search was repeated with up to twice the starts and other random shakes. Of their 55 forms, 51 kept their energy within 0.05 eV. The other four differed by 0.3 to 0.5 eV (20 to 35% of r²SCAN's mean gap), two each way, so a search can miss a lower form. In cells four times as large, relaxed again in r²SCAN at the lower cutoff and with no new search, 55 formation energies moved by 0.13 eV, and 39 levels by 0.12 (root mean squares; both about 9% of that gap). Those of charged added O, of two holes and of two trapped electrons moved by up to 0.5. At the same structures, 16 r²SCAN levels differed in VASP by 0.04 eV, and 47 formation energies by 0.08 (root mean squares; 3 and 6% of that gap). From each method's conduction edge, 27 two-electron levels of added O, and of N, F or Cl in an O's place, lay on average 0.60 eV higher in r²SCAN than in the RPA with G₀W₀'s edge, and 0.42 higher in HSE06 (20 and 14% of G₀W₀'s gap). DD-PBE0's and HISS's differed from the RPA's by 2 and 4% of it (root mean squares).", "lab_check": "No energy or level of this defect in an amorphous film was compared with a measurement, so those and their trends with composition are unchecked. In crystals, the enthalpies of making Zn₃N₂, GaN and InN from their metals' oxides and N₂, with O₂ given off, were compared with measured ones, at 298 K and with r²SCAN's harmonic modes. HSE06's were 8% too low (0.39 eV for each N; a root mean square), which misses our bar of 0.2 eV, DD-PBE0's 8%, r²SCAN's 6% and HISS's 3%. HSE06's changes between metals were off by 22% of the measured changes, within our bar of 50%. In crystalline ZnO, the (0/−1) level's depth under the conduction edge was compared with a measured optical threshold. HSE06's was 45% too shallow (0.95 eV), which misses our bar of 0.3 eV, r²SCAN's 72%, DD-PBE0's 30% and HISS's 27%, though a threshold can overstate a level's depth. There HSE06 puts most of the neutral form's hole on N, as is observed. The level's change between oxides is unchecked. HSE06's gap of amorphous InGaZnO₄ is 21% under measured ones, and DD-PBE0's and HISS's are 8 to 9% over.", "cell": {"atoms": "In18 Zn54 O81", "side_Å": 12.4, "film's_density_g/cm³": 6.03}, "site": "cell 5, site 72 (Zn4), an O that was chosen at random, apart from its cell's others", "that_O_in_the_perfect_film": {"its_metals_(and_how_many_O_each_has)": "Zn at 1.96 Å (4 O), Zn at 1.96 Å (4 O), Zn at 2.00 Å (4 O), Zn at 2.05 Å (4 O)", "Bader_charge_e": -1.28, "electron's_potential_energy_over_the_mean_at_O_eV": -0.13, "atoms_within_3.5_Å_of_it_xyz": "O 0.00 0.00 0.00; Zn 1.36 -0.23 1.39; Zn -1.88 0.26 0.52; Zn 0.84 1.37 -1.19; Zn 0.48 -1.74 -0.97; O 1.09 -0.73 -2.54; O 1.90 -2.37 0.21; O 1.02 3.03 0.03; O -2.33 -1.19 1.96; O -3.09 0.78 -0.96; O 0.93 -1.33 2.96; O -0.25 1.87 -2.83; O 3.35 0.03 0.86; O -2.37 1.70 1.89; O 1.83 1.26 2.70"}, "cell's_gap_eV": {"r²SCAN": 1.01, "HSE06": 2.14, "DD-PBE0": 2.84, "HISS": 3.02, "HSE06, relaxed": 2.17}, "calculated_static_permittivity_in_the_correction": 13.3, "charges": [{"charge": "+1", "starting_structures": "33, of which 1 shared their charge with a band, or had no bond to hold it", "it_is": "N bonded to an O", "bonds": ["O–N at 1.553 Å"], "its_anions": [{"atom": "O", "its_metals_(and_how_many_O_each_has)": "In at 2.16 Å (5 O), In at 2.33 Å (6 O), Zn at 2.49 Å (4 O)", "Bader_charge_e": -0.9}, {"atom": "N", "its_metals_(and_how_many_O_each_has)": "Zn at 1.91 Å (4 O), Zn at 1.96 Å (3 O), Zn at 2.00 Å (3 O)", "Bader_charge_e": -0.87}], "from_the_chosen_site_Å": 1.82, "film's_change": {"furthest_move": "Zn by 0.97 Å", "move_over_0.5_Å": "3 Zn and 1 O", "bonds_broken": "2 Zn–O", "bonds_made": "1 Zn–O"}, "atoms_within_3.5_Å_xyz": "O 0.20 0.75 0.08; N -0.20 -0.75 -0.08; Zn 0.55 -0.81 -1.83; Zn 0.95 -1.77 1.13; Zn -2.14 -1.17 0.19; In -1.43 2.16 0.24; In 1.35 1.52 1.96; O 1.56 -0.43 2.57; O 2.32 0.13 -1.97; O -0.67 2.16 2.24; O -2.81 0.16 1.60; O -0.63 0.05 -3.27; Zn 2.31 2.05 -1.37; O 2.95 -1.65 0.55; Zn -1.53 0.66 3.07", "its_own_atoms'_wavenumbers_cm⁻¹": [710, 597, 573, 406, 314, 224], "highest_filled_Kohn–Sham_level,_where_it's_over_the_valence_edge_and_lies_at_the_defect,_from_the_conduction_edge_eV": {"r²SCAN": -0.63, "HSE06": -1.64, "DD-PBE0": -2.35, "HISS": -2.51, "HSE06, relaxed": -1.55}, "formation_energy_eV": {"r²SCAN": 5.65, "HSE06": 5.84, "DD-PBE0": 6.17, "HISS": 6.52, "HSE06, relaxed": 5.85}, "of_which_the_images'_correction_in_r²SCAN_eV": 0.1, "to_add_for_a_free_energy_eV": {"against": "1 bar of N₂ and 0.2 bar of O₂"}}, {"charge": "0", "starting_structures": "8, of which 1 shared their charge with a band, or had no bond to hold it", "its_anions": [{"atom": "N", "its_metals_(and_how_many_O_each_has)": "Zn at 1.95 Å (3 O), Zn at 1.97 Å (3 O), Zn at 1.99 Å (3 O), Zn at 2.04 Å (3 O)", "Bader_charge_e": -1.24, "spin": 0.55}], "atoms_with_at_least_0.1_of_the_hole's_spin": [{"atom": "N", "its_metals_(and_how_many_O_each_has)": "Zn at 1.95 Å (3 O), Zn at 1.97 Å (3 O), Zn at 1.99 Å (3 O), Zn at 2.04 Å (3 O)", "Bader_charge_e": -1.24, "spin": 0.55, "is_the_defect's_own_atom": true}, {"atom": "O", "its_metals_(and_how_many_O_each_has)": "Zn at 1.89 Å (4 O), Zn at 1.96 Å (4 O), Zn at 1.98 Å (3 O)", "Bader_charge_e": -1.22, "spin": 0.14, "from_the_first_Å": 2.77, "is_the_defect's_own_atom": false}], "from_the_chosen_site_Å": 0.03, "film's_change": {"furthest_move": "O by 0.62 Å", "move_over_0.5_Å": "1 O", "bonds_broken": "1 Zn–O"}, "atoms_within_3.5_Å_xyz": "N 0.00 0.00 0.00; Zn 1.37 -0.10 1.38; Zn -1.90 0.26 0.47; Zn 0.77 1.49 -1.07; Zn 0.49 -1.82 -0.77; O 1.02 -0.89 -2.43; O -2.34 -1.16 1.97; O 0.93 -1.25 2.92; O 1.92 -2.69 0.29; O 1.03 3.16 0.05; O -0.25 1.89 -2.79; O -3.14 0.81 -0.95; Zn -0.42 -0.01 -3.43; O 3.35 -0.01 0.91; O -2.37 1.71 1.88", "formation_energy_eV": {"r²SCAN": 4.46, "HSE06": 4.75, "DD-PBE0": 4.76, "HISS": 4.89, "HSE06, relaxed": 4.72}}, {"charge": "−1", "starting_structures": "25", "it_is": "a nitride ion", "its_anions": [{"atom": "N", "its_metals_(and_how_many_O_each_has)": "Zn at 1.91 Å (3 O), Zn at 1.93 Å (3 O), Zn at 1.93 Å (3 O), Zn at 1.96 Å (3 O)", "Bader_charge_e": -1.5}], "from_the_chosen_site_Å": 0.1, "film's_change": {"furthest_move": "O by 0.66 Å", "move_over_0.5_Å": "1 O", "bonds_broken": "1 Zn–O"}, "atoms_within_3.5_Å_xyz": "N 0.00 0.00 0.00; Zn 1.20 -0.03 1.49; Zn -1.82 0.31 0.56; Zn 0.74 1.49 -0.98; Zn 0.45 -1.72 -0.83; O 0.94 -1.25 -2.78; O 1.88 -2.64 0.23; O -0.25 1.89 -2.75; O 1.04 3.18 0.13; O -2.38 -1.17 2.07; O -3.15 0.83 -0.86; Zn -0.43 0.00 -3.37; O 0.93 -1.24 3.05; O 3.29 0.03 1.00", "its_own_atoms'_wavenumbers_cm⁻¹": [596, 558, 529], "highest_filled_Kohn–Sham_level,_where_it's_over_the_valence_edge_and_lies_at_the_defect,_from_the_conduction_edge_eV": {"r²SCAN": -0.52, "HSE06": -1.46, "DD-PBE0": -2.15, "HISS": -2.18, "HSE06, relaxed": -1.5}, "formation_energy_eV": {"r²SCAN": 4.05, "HSE06": 3.93, "DD-PBE0": 3.63, "HISS": 3.7, "HSE06, relaxed": 3.9}, "of_which_the_images'_correction_in_r²SCAN_eV": 0.11, "to_add_for_a_free_energy_eV": {"against": "1 bar of N₂ and 0.2 bar of O₂", "100 °C": -0.05}}], "between_the_charges'_forms_in_r²SCAN_Å": {"+1 and 0": 1.8, "+1 and −1": 1.9, "0 and −1": 0.1}, "levels_from_the_conduction_edge_eV": {"(+1/−1)": {"r²SCAN": -0.8, "HSE06": -0.96, "DD-PBE0": -1.27, "HISS": -1.41, "HSE06, relaxed": -0.98}, "(+1/0)": {"r²SCAN": -1.19, "HSE06": -1.09, "DD-PBE0": -1.41, "HISS": -1.63, "HSE06, relaxed": -1.14}, "(0/−1)": {"r²SCAN": -0.41, "HSE06": -0.82, "DD-PBE0": -1.13, "HISS": -1.19, "HSE06, relaxed": -0.82}}, "those_levels_over_the_valence_edge_eV": {"(+1/−1)": {"r²SCAN": 0.21, "HSE06": 1.18, "DD-PBE0": 1.57, "HISS": 1.61, "HSE06, relaxed": 1.19}, "(+1/0)": {"r²SCAN": -0.18, "HSE06": 1.04, "DD-PBE0": 1.43, "HISS": 1.39, "HSE06, relaxed": 1.04}, "(0/−1)": {"r²SCAN": 0.6, "HSE06": 1.32, "DD-PBE0": 1.71, "HISS": 1.83, "HSE06, relaxed": 1.35}}, "correlation_energy_U,_the_second_electron's_level_less_the_first's_eV": {"r²SCAN": 0.78, "HSE06": 0.27, "DD-PBE0": 0.28, "HISS": 0.44, "HSE06, relaxed": 0.32}, "stablest_of_these_charges_at_the_conduction_edge,_before_any_hop": {"r²SCAN": "−1", "HSE06": "−1", "DD-PBE0": "−1", "HISS": "−1", "HSE06, relaxed": "−1"}, "those_methods_agree_on_it": true, "formation_energy_of_this_site's_bare_vacancy,_before_any_settling_elsewhere,_by_charge_eV": {"+2": {"r²SCAN": 3.61, "HSE06": 3.92, "DD-PBE0": 4.56, "HISS": 4.98, "HSE06, relaxed": 3.96}, "0": {"r²SCAN": 4.08, "HSE06": 3.91, "DD-PBE0": 3.93, "HISS": 4.34, "HSE06, relaxed": 3.9}}, "energy_of_filling_it_from_½N₂,_with_electrons_at_the_conduction_edge_eV": {"from charge 0 to −1": {"r²SCAN": -0.03, "HSE06": 0.02, "DD-PBE0": -0.3, "HISS": -0.64, "HSE06, relaxed": -0.01}, "from charge +2 to −1": {"r²SCAN": 0.44, "HSE06": 0.01, "DD-PBE0": -0.93, "HISS": -1.28, "HSE06, relaxed": -0.06}}, "notes": ["In r²SCAN the level (+1/0) is under the valence edge, so that charge's holes would rather be in the band."], "note_on_the_runs": "A run of rough relaxations has up to four, with the time of all and the steps of the longest.", "run_times": ["rough r²SCAN relaxations of a search, in our DFT code, 33 runs (153 atoms): 111 to 1,399 s each on 4 vCPUs (AMD EPYC, Intel Xeon).", "relaxations with a learned potential, and not DFT, 2 runs (153 atoms): 5 to 6 s each on one shared H100.", "r²SCAN relaxation and single point, in our DFT code, 6 runs (153 atoms): 155 to 648 s each on 8 vCPUs (AMD EPYC, Intel Xeon).", "single points in HSE06, DD-PBE0, HISS, with the search for lower states, in our DFT code, 2 runs (153 atoms): 39 to 45 s each on one H100.", "HSE06 relaxation and single point, in our DFT code, 2 runs (153 atoms): 22 to 25 s each on one H100.", "r²SCAN force constants by finite differences, in our DFT code, 3 runs (153 atoms): 135 to 663 s each on 8 vCPUs (AMD EPYC, Intel Xeon).", "single points in HSE06, DD-PBE0, HISS, with the search for lower states, in our DFT code (153 atoms): 3,288 s on 16 vCPUs (AMD EPYC).", "HSE06 relaxation and single point, in our DFT code (153 atoms): 1,679 s on 16 vCPUs (AMD EPYC).", "the molecule N₂ in each method, with its modes, in our DFT code (2 atoms): 166 s on 8 vCPUs (AMD EPYC).", "the molecule O₂ in each method, in our DFT code (2 atoms): 72 s on one H200.", "rough r²SCAN relaxations of a search, in our DFT code (153 atoms): 53 s on 8 vCPUs (AMD EPYC).", "single points in HSE06, DD-PBE0, HISS, with the search for lower states, in our DFT code (153 atoms): 40 s on one H200.", "HSE06 relaxation and single point, in our DFT code (153 atoms): 17 s on one H200.", "single points in r²SCAN, HSE06, DD-PBE0, HISS, with the search for lower states, in our DFT code (153 atoms): 93 s on one H200.", "single points in HSE06, with the search for lower states, in our DFT code (153 atoms): 32 s on one H200."]}